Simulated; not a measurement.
{"formula": "Pd8Bi2As", "space_group": "C2/m", "property": "optical response and colour of a metal", "method": {"name": "r²SCAN", "program": "dft", "known_error": "In our tests on 21 metals, its reflectance near 633 nm missed the measured one by 4 percentage points in the median, but by 19 to 28 in copper, TiN and AuAl₂, and in an earlier test by 38 in VN."}, "notes": ["The spectrum is that of independent particles, without local fields or spin–orbit coupling. The free electrons' damping isn't calculated, but taken as 0.1 eV. The transitions between bands are smeared by 0.1 eV, and their lifetimes, which would smooth peaks and dips, are left out.", "A reflectance is a flat surface's at normal incidence, and the colour is that of its mirror reflection in daylight. They and ε are means over polarisations. The film is free-standing and has that mean ε, and the sunlight is AM1.5G. The sphere is far smaller than the wavelength, and a value for a range is a mean over photon energy.", "The lowest plasmon is taken as the first energy at which ε₁ rises through zero with an ε₂ under 2, or under 5 if that zero is sharp."], "structure": {"cell": {"a": 14.985, "b": 4.458, "c": 5.763, "beta": 102.04}, "sites": [["Pd", "4i", 0.0842, 0, 0.4148], ["Pd", "4i", 0.1515, 0, 0.9127], ["Pd", "4i", 0.332, 0, 0.797], ["Pd", "4i", 0.4786, 0, 0.2328], ["Bi", "4i", 0.3017, 0, 0.3192], ["As", "2a", 0, 0, 0]], "relaxed_in": "r²SCAN", "starting_structure": "a calculated one from the Alexandria database"}, "values": {"unscreened_plasma_energy_of_free_electrons_eV": 4.07, "least_unscreened_plasma_energy_over_polarisations_eV": 3.14, "polarisation_of_plasmon_and_onset": "in the direction in which the crystal conducts best", "lowest_plasmon_eV": null, "interband_onset_eV": null, "reflectance_percent": {"450 nm": 50, "550 nm": 56, "633 nm": 58, "650 nm": 59}, "permittivity_at_633_nm": {"ε1": -4.6, "ε2": 20}, "interband_ε2": {"0.5 eV": 70, "0.75 eV": 53, "1 eV": 41, "1.25 eV": 30, "1.5 eV": 25, "2 eV": 19, "3 eV": 12, "5 eV": 6.8}, "plasmonic_quality_−ε1/ε2_at_633_nm": 0.23, "colour_CIELAB": {"L*": 79, "a*": 0, "b*": 5, "C*": 5}, "sunlight_absorbed_by_an_opaque_piece_percent": 39, "daylight_through_a_10_nm_film_percent": 25, "width_of_hyperbolic_range_eV": 0.0, "absorption_of_a_small_sphere_in_water_um2_per_um3": {"400 to 700 nm": 18, "700 to 1350 nm": 5.0}, "mean_interband_ε2_from_800_to_2500_nm": 41}, "ground_state": {"method": "r²SCAN", "program": "dft", "energy_above_hull_meV_per_atom": 37, "magnetic_order": "none"}, "notes_on_the_results": {"notes": ["The free electrons' plasma energy is 4.07 eV (4.5 along b, 4.4 nearly perpendicular to the ab plane and 3.1 at 9° from a). The plasmon is given for light polarised in the direction in which the crystal conducts best. That polarisation's ε₁ first rises through zero at 10.90 eV, but with an ε₂ of 2.3 that is too damped to count as a plasmon. With such a loss a zero counts only if its width is under a fifth of its energy, and this one's width is 10.05 eV. That polarisation has no plasmon up to 24 eV.", "For light polarised in the direction in which the crystal conducts best, the ε₂ of the transitions between bands is already over 1 at 0.3 eV, the lowest energy that is looked at, so no onset is given.", "At 633 nm, depending on the polarisation, the reflectance runs from 56 to 60%, a contrast of 4 points.", "The absorption of a small sphere of it in water has no strong, clear peak between 0.5 and 5 eV, but rises to 72 μm² per μm³ by 5 eV. The sphere's plasmon needs ε₁ near −3.5 and a small ε₂.", "From 0.47 eV to 0.95 eV, ε₁ is negative for one polarisation and positive for another, and that is the widest of several such stretches. But to count as hyperbolic it has to be larger in size than ε₂ in both, and no such range is 0.05 eV wide. Within that stretch it comes nearest at 0.64 eV, where ε is −55 + 71i nearly perpendicular to the ab plane and 17 + 60i at 7° from a.", "The remaining notes are on the crystal's structure and ground state.", "Another structure of this formula, one built by analogy with a form of Pt₈In₂As, in space group P4/mmm, lies 31 meV per atom below the crystal."]}, "run_times": {"this_property": ["r²SCAN single point with independent-particle optics (11 atoms, 360 k-points, 180-point k-mesh for the optics, 193 bands, k·p interpolation between the k-points): 76 s on 16 vCPUs (Intel Xeon)."]}}